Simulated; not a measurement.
{"formula": "TlSrScBr6", "space_group": "P-31c", "property": "refractive index and optical absorption", "method": {"name": "r²SCAN+rVV10 by independent particles, moved to HSE06's gap, without excitons, local fields, phonons or spin–orbit coupling", "program": "dft", "known_error": "In our tests on 54 crystals with direct gaps over 1.2 eV, it missed the refractive index measured below the gap by 3% on average, while Abbe numbers were about a quarter too high, and absorption near the edge was often only half the measured."}, "notes": ["If p, d or f levels of Tl form a band edge, spin–orbit coupling mixes them, which can brighten a weak or forbidden transition, though not one that parity forbids.", "The onsets share the error of HSE06's gap. In our tests on 150 semiconductors to which it gave 1 to 4 eV, HSE06 missed the measured gap by 0.3 eV on average, and was up to about 1 eV too narrow in ionic ones.", "In our tests on five halides of Tl or Pb, HSE06's gap with the coupling was 0.4 to 1.0 eV narrower than the measured one.", "The remaining notes are on the crystal's structure and ground state.", "The gap of a halide in r²SCAN+rVV10 is typically 25 to 35% too narrow, by our tests."], "caution": "Some of these results are doubtful; see the notes after them.", "structure": {"cell": {"a": 7.471, "c": 13.187}, "sites": [["Tl", "2b", 0, 0, 0], ["Sr", "2c", "1/3", "2/3", 0.25], ["Sc", "2d", "2/3", "1/3", 0.25], ["Br", "12i", 0.0378, 0.3873, 0.6314]], "relaxed_in": "r²SCAN+rVV10", "starting_structure": "a calculated one from the Alexandria database"}, "values": {"refractive_index_at_long_wavelengths": 1.88, "electronic_permittivity": 3.54, "refractive_index_at_589_nm": 1.94, "refractive_index_at_589_nm_by_polarisation": {"across c": 1.95, "along c": 1.93}, "birefringence_at_long_wavelengths": 0.017, "birefringence_at_589_nm": 0.016, "abbe_number": 20, "onset_of_direct_absorption_at_1_per_μm_eV": 4.05, "onset_above_band_gap_eV": 0.29, "onset_of_direct_absorption_at_10_per_μm_eV": 4.28, "direct_absorption_at_589_nm_per_μm": 0, "efficiency_of_an_ideal_solar_cell_0.5_μm_thick_by_direct_absorption_percent": 0.0}, "ground_state": {"method": "r²SCAN+rVV10", "program": "dft", "energy_above_hull_meV_per_atom": 50, "magnetic_order": "none"}, "notes_on_the_results": {"notes": ["Every transition is moved up by 0.84 eV, which makes the least direct gap 3.90 eV, as in HSE06. The band gap in HSE06 is 3.75 eV, and without phonons nothing is absorbed between the two.", "The transition across r²SCAN+rVV10's least direct gap, at Γ, is weak: its Kane energy 2|p|²/m is 0.25 eV, as a mean over polarisations (0.38 across c and 0.00 along c). That is summed over the 2 transitions within about 0.03 eV of the lowest. The first transition at that point whose mean Kane energy is 1 eV or more lies 0.80 eV higher.", "The polarisations' onsets lie close together: their spread, from where one reaches 1 per μm to where all do, is 0.06 eV.", "Up to 11 eV, the mean ε₂, smoothed by 0.1 eV, has 5 peaks, of which the lowest in energy and the most prominent are 2.1 at 4.4 eV, 3.3 at 5.5 eV, 4.5 at 6.5 eV and 5.3 at 7.4 eV.", "Spin–orbit coupling, which is left out, narrows the least direct gap by 0.13 eV, and may move the onsets by as much."]}, "run_times": {"this_property": ["HSE06 single point with band energies (18 atoms, 18 k-points, bands at 2 k-points): 26 s on 16 vCPUs (AMD EPYC).", "r²SCAN+rVV10 single point with independent-particle optics (18 atoms, 48 k-points, 205 bands, k·p interpolation between the k-points): 2.0 min on 4 vCPUs (Intel Xeon).", "r²SCAN+rVV10 single point with independent-particle optics (18 atoms, 48 k-points, 1 k-point for the optics, 64 empty bands): 75 s on 4 vCPUs (Intel Xeon).", "Together these used 20 vCPU-minutes."]}}